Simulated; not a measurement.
{"formula": "ZnTiO3", "space_group": "R3c", "property": "Seebeck coefficient against doping and temperature", "of": {"carriers": "electrons"}, "method": {"name": "Boltzmann equation at a constant relaxation time, on HSE06's bands with spin–orbit coupling, as our own script fitted them to its levels and r²SCAN's", "program": "The DFT code and BoltzTraP2 26.3.1"}, "notes": ["BoltzTraP2 interpolated the bands from 240 k-points that symmetry leaves distinct, and misses further points near the edges by about 1 meV.", "Each mass is that of one parabolic band with as many electrons and the same conductivity or Seebeck coefficient.", "The values without an axis are for grains of all orientations side by side.", "While one sign of carrier conducts, the coefficient depends on how the relaxation time changes with energy, and not on its length. The second set of values has scattering in proportion to the density of states, which in doped crystals missed measurements by more, nearly always falling short, and sometimes had the wrong sign.", "Doping only moves the Fermi level in the static crystal's bands, which is crude at 10²¹ per cm³. Phonon drag and polarons are left out, and whether the crystal can be so doped or so heated isn't calculated.", "The remaining notes are on the crystal's structure and ground state.", "A real form can lie above another if it is made at high pressure or temperature. DFT can also misrank two forms, as r²SCAN puts rutile above anatase, and hcp Co above bcc.", "In a wide-gap oxide of Ti, V, Nb, Ta, Mo or W, the gap in r²SCAN is typically 0 to 15% below the measured edge of absorption, by our tests."], "caution": "Some of these results are doubtful; see the notes after them.", "structure": {"cell": {"a": 5.083, "c": 13.752}, "sites": [["Zn", "6a", 0, 0, 0], ["Ti", "6a", 0, 0, 0.2204], ["O", "18b", 0.0429, 0.3434, 0.2829]], "relaxed_in": "r²SCAN", "starting_structure": "a calculated one from the Materials Project"}, "values": {"net_doping_per_cm3": [1e+18, 1e+19, 1e+20, 1e+21], "seebeck_coefficient_microvolt_per_K": {"300 K": [-790, -591, -394, -206], "600 K": [-860, -662, -464, -267], "900 K": [-890, -692, -493, -295]}, "seebeck_coefficient_with_scattering_by_density_of_states_microvolt_per_K": {"300 K": [-702, -504, -309, -135], "600 K": [-818, -620, -422, -231], "900 K": [-871, -672, -474, -279]}, "seebeck_coefficient_by_axis_microvolt_per_K": {"a": {"300 K": [-786, -588, -391, -203], "600 K": [-857, -658, -460, -263], "900 K": [-886, -688, -490, -291]}, "c": {"300 K": [-794, -596, -399, -210], "600 K": [-865, -667, -469, -272], "900 K": [-894, -696, -498, -299]}}, "conductivity_over_relaxation_time_1e18_per_ohm_m_s": {"300 K": [0.011, 0.11, 1.1, 11], "600 K": [0.0079, 0.079, 0.79, 7.5], "900 K": [0.0061, 0.061, 0.61, 5.9]}, "conductivity_over_relaxation_time_by_axis_1e18_per_ohm_m_s": {"a": {"300 K": [0.01, 0.099, 0.99, 9.1], "600 K": [0.0066, 0.066, 0.66, 6.3], "900 K": [0.0051, 0.051, 0.51, 4.9]}, "c": {"300 K": [0.015, 0.15, 1.4, 14], "600 K": [0.01, 0.1, 1.0, 10], "900 K": [0.0083, 0.083, 0.82, 8.0]}}, "fermi_level_above_the_conduction_band_bottom_eV": {"300 K": [-0.17, -0.11, -0.05, 0.02], "600 K": [-0.41, -0.29, -0.17, -0.05], "900 K": [-0.66, -0.48, -0.3, -0.12]}, "conductivity_mass_in_electron_masses": {"300 K": [2.5, 2.5, 2.5, 2.7], "600 K": [3.6, 3.6, 3.6, 3.7], "900 K": [4.6, 4.6, 4.6, 4.7]}, "seebeck_mass_in_electron_masses": {"300 K": [9.9, 9.9, 9.9, 10], "600 K": [8.6, 8.6, 8.6, 8.4], "900 K": [7.2, 7.2, 7.2, 7.0]}, "highest_power_factor_over_relaxation_time_1e10_W_per_m_K2_s": {"300 K": 45, "600 K": 54, "900 K": 52}, "doping_at_that_power_factor_per_cm3": {"300 K": 1e+21, "600 K": 1e+21, "900 K": 1e+21}, "seebeck_coefficient_at_that_power_factor_microvolt_per_K": {"300 K": -206, "600 K": -267, "900 K": -295}, "gap_of_these_bands_eV": 4.56}, "ground_state": {"method": "r²SCAN", "program": "dft", "energy_above_hull_meV_per_atom": 35, "magnetic_order": "none"}, "notes_on_the_results": {"notes": ["The bands are r²SCAN's, corrected by a fit to HSE06's own levels at 47 k-points. Near the edges the fit misses a point that is left out of it by about 2 meV, on average.", "The bands have a gap of 4.56 eV, against a gap of 3.26 eV in r²SCAN with spin–orbit coupling.", "Within 0.3 eV of their bottom, the conduction bands have minima at a point near k = (0.26, 0.37, 1) (6 valleys, with one spin), at a point near k = (0.26, 0.37, 1) (6 valleys, with one spin, 0.02 eV higher), at a point near k = (0.01, 0.12, 0.21) (one valley, with one spin, 0.05 eV higher), at a point near k = (0, 0.12, 0.2) (2 valleys, with one spin, 0.06 eV higher) and further off at other points. Here k is in the reciprocal axes of the conventional cell. Valleys with a barrier of under 15 meV between them count as one. Where the coupling parts the spins, a valley that is named for a point may lie beside it.", "The highest power factor is sought among the dopings of 10¹⁷ to 10²¹ per cm³ that give the coefficient the carriers' own sign, and leave the Fermi level within 0.5 eV of the gap. At 300, 600 and 900 K it is still rising at one of those limits.", "The remaining notes are on the crystal's structure and ground state.", "Another structure of this formula, one from the Materials Project in space group R-3, lies 26 meV per atom below the crystal."], "on_the_method": {"known_error": "In our only tests with gaps over 1 eV in r²SCAN, on three oxides and TiCoSb, whose gaps reach 2.2 eV, it fell short of all 14 measured coefficients, typically by a third."}}, "run_times": {"this_property": ["r²SCAN+SOC single point with band energies, 3 runs (10 atoms, 108 k-points): from 10 s (bands at 49 k-points) to 25 s (bands at 108 k-points) on 16 vCPUs (AMD EPYC), summing to 54 s.", "r²SCAN+SOC single point with band energies, 2 runs (10 atoms, 108 k-points): 9 s (bands at 10 k-points) and 24 s (bands at 15 k-points) on 4 vCPUs (AMD EPYC).", "Gaussian-process model of a hybrid's correction to the bands, 3 runs: 2 to 5 s each on 4 vCPUs (Intel Xeon), summing to 11 s.", "HSE06+SOC single point with band energies, 2 runs (10 atoms, 50 k-points, light settings): 74 s (bands at 16 k-points) and 2.4 min (bands at 21 k-points) on 16 vCPUs (AMD EPYC).", "BoltzTraP2, band interpolation and Boltzmann transport (10 atoms, 26 bands, 240 irreducible k-points): 15 s on 4 vCPUs (Intel Xeon).", "BoltzTraP2, band interpolation and search for valleys (10 atoms, 26 bands, 240 irreducible k-points): 3 s on 4 vCPUs (AMD EPYC).", "Together these used 76 vCPU-minutes."]}}